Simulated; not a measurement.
{"film": "amorphous In–Ga–Zn oxide (In:Ga:Zn = 2:1:2)", "defect": "one added H", "method": "Plane-wave PAW DFT in VASP 6.6.1, with the potentials In_d, Ga_d_GW, Zn, O and H, at 450 eV, in a periodic amorphous cell of about 72 metal atoms, made self-consistent at the one k-point (¼, ¼, ¼). Each run begins with a rough one in PBEsol, which in a charged cell gives a BRMIX warning, as it starts from neutral atoms. Every run is a single point at a structure that r²SCAN relaxed in our DFT code, in a cell that a learned potential had quenched. A defect's structure is a minimum from a search about one site. It needn't be the lowest there, nor its charge the stable one. The cell has one defect for about 100 O, and a uniform background cancels any charge. Its O are matched to the perfect film's by the least movement, which also names any vacant site, and a distance from the defect is from the nearest of that site and its H. r²SCAN and LAK are meta-GGAs, and HSE06 is a screened hybrid. A shift is a core electron's binding energy, as XPS sees it, less its element's mean in the perfect cell. An initial-state shift has no hole, and is that of the depth of r²SCAN's 1s level, for the metals too. A shift with the hole comes from the cost in total energy of taking an electron from one atom's O 1s, In 3d, Ga 2p or Zn 2p shell and out of the cell, while the valence electrons relax, without spin, and the atoms and the other core electrons are held. That cost less the 1s level's depth is set against its mean over eight O, or two atoms of that metal, drawn at random from the perfect cell, and the difference is added to the initial-state shift. A defect's cell is aligned with the perfect one on the levels of the half of the atoms that lie furthest from the defect. The atoms described are any hydroxyl's O, the nearest metal to any H on metal and, where electrons are trapped, the nearby metal or pair of metals whose spheres gain most s electrons in r²SCAN. Beside an H, those must also match the metals that hold the electrons in our DFT code. If that leaves no O or no metal, the most changed one is added, which is that within 4 Å whose 1s level the defect moves most, up or down. In, Ga and Zn count as bonded to O within 2.65, 2.35 and 2.5 Å, and to H within 2.45, 2.2 and 2.25, and H to O within 1.3.", "film's_making": "The film is modelled by 7 cubic, periodic and stoichiometric cells of 161 atoms, with no surface and no hydrogen of their own. A learned potential cooled each from a melt, at 10 K/ps from 1,900 to 700 K, at no pressure. 1 more of this film's cells was dropped for beginning to crystallise. r²SCAN relaxed the cells to zero pressure, though a cube keeps a shear stress of about 1 GPa, and aged them: it put a vacancy (neutral, and +2) or a proton at each O, or a hydride beside each metal atom, relaxed, undid that and relaxed again, and kept any form that was over 0.04 eV lower with no O–O or metal–metal bond. A wider search can still find lower ones. A sputtered or ALD film isn't made so, and its structure may differ.", "known_errors": "An initial-state shift can have the wrong sign beside a defect: in our first 450 or so defects, r²SCAN's hole added 0.4 to 1.0 eV at a hydroxyl, and took 0.3 to 1.0 eV from a metal with trapped electrons, 0.2 ± 0.1 from a hydride's metal and 0.1 ± 0.2 from an O beside a vacancy. Beside a charged defect that was alone, with no free carriers, the shifts would be roughly 0.2 eV higher for each positive charge and lower for each negative one, which can be 100% of them, and that isn't added. The few drawn atoms leave the zero of the shifts with a hole unsure by about 0.04 eV, or 8% of a shift of 0.5 eV. In five defects' cells, a cutoff of 600 eV or four k-points moved r²SCAN's shifts by at most 0.01 eV, or 2% of their mean size. Between gases, such shifts were within about 5% of those of PySCF with all electrons, though each metal had only two or three gases. No larger cell was tried, and no second code has repeated a film.", "lab_check": "Against hydroxyls' measured O 1s shifts in eight crystalline hydroxides and oxyhydroxides, r²SCAN's were 14% (0.16 eV) off on average, mostly too small, which passes our bar of 25%. LAK's and HSE06's were 12% off. In amorphous InGaZnO₄, ZnGa₂O₄ and ZnAl₂O₄, seven separations of O 1s from a metal's line, less the same in that metal's own oxide, were 92% (0.23 eV) off in r²SCAN, which misses that bar, though the sources themselves scatter by 0.1 to 0.3 eV. The shifts of metal–metal bonds in GaSe and InSe had the right sign and were 33% too small, but are too few for a test. No shift at a vacancy or a hydride was checked.", "series": "XPS shifts: added H atoms in amorphous In–Ga–Zn oxide (In:Ga:Zn = 2:1:2)", "cell": {"name": "cell 7, site 113", "atoms_with_no_defect": "In28 Ga14 Zn28 O91", "side_Å": 12.69, "film's_density_g/cm³": 6.03}, "charge": "+1", "hydrogen_is": "a hydroxyl", "atoms_within_4_Å_of_the_defect_or_described_below,_by_their_numbers_in_this_cell,_xyz_in_Å": "H 161: 0.00 0.00 0.00; O 113: 0.43 -0.51 -0.70; O 124: -1.39 1.60 0.36; Ga 41: 2.28 -0.54 -0.51; Zn 66: -0.42 0.11 -2.40; O 137: -1.20 -2.21 1.24; Ga 36: -2.80 0.68 -0.41; Zn 44: 0.87 -2.28 1.66; O 125: -2.25 -0.15 -1.92; O 114: 2.81 1.10 0.14; O 156: 0.89 1.05 2.69; O 117: 2.67 -1.43 1.06; In 2: -0.42 3.24 -0.70; O 86: -0.47 2.08 -2.59; O 158: -1.83 -0.04 3.01; Zn 62: 2.71 0.52 2.18; In 0: -1.84 2.12 2.34; Ga 40: -0.09 -0.09 3.68; Ga 39: -2.75 -1.52 1.95; O 90: 0.92 3.46 1.31; O 120: 3.03 -1.03 -2.10; O 84: -3.76 -0.50 0.71; In 21: -1.10 -3.70 -0.35; Ga 31: 2.53 2.92 0.50; O 95: 0.36 -0.73 -3.89", "atoms": [{"line": "O 1s of atom 113", "is": "a hydroxyl's O", "neighbours_(and_how_many_O_each_metal_has)": "Ga at 1.86 Å (4 O), Zn at 2.00 Å (4 O); H at 0.975 Å", "from_the_defect_Å": 0.97, "in_the_perfect_film": "Ga at 1.83 Å (4 O), Zn at 1.98 Å (4 O), In at 2.25 Å (5 O)", "moved_from_there_Å": 0.71, "initial-state_shift_in_r²SCAN_eV": 1.23, "of_which_the_change_from_the_perfect_film_eV": 1.1, "shift_with_the_hole_eV": {"r²SCAN": 2.16, "LAK": 2.3, "HSE06": 2.21}}, {"line": "In 3d of atom 2", "is": "the most changed metal within 4 Å", "neighbours": "O at 2.17, 2.18, 2.18, 2.22, 2.22 and 2.43 Å; nearest metal In at 3.09 Å", "from_the_defect_Å": 3.34, "in_the_perfect_film": "O at 2.15, 2.18, 2.19, 2.20, 2.22 and 2.41 Å; nearest metal In at 3.09 Å", "moved_from_there_Å": 0.04, "initial-state_shift_in_r²SCAN_eV": 0.49, "of_which_the_change_from_the_perfect_film_eV": 0.14, "shift_with_the_hole_eV": {"r²SCAN": 0.46, "LAK": 0.48, "HSE06": 0.46}}], "other_atoms_within_4_Å": {"columns": "the atom (and its neighbours), its distance from the defect in Å, its initial-state shift in r²SCAN, and the change in that from the perfect film, in eV", "rows": ["O 124 (In2Ga) 2.15 0.64 0.23", "Ga 41 (4 O) 2.40 0.24 0.14", "Zn 66 (4 O) 2.44 -0.06 -0.13", "O 137 (InGaZn, was InGaZn2) 2.80 -0.13 0.08", "Ga 36 (4 O) 2.91 0.14 0.05", "Zn 44 (4 O) 2.95 0.60 -0.13", "O 125 (InGaZn) 2.96 0.12 0.04", "O 114 (Ga2Zn2) 3.02 0.26 0.10", "O 156 (InGaZn) 3.03 -0.45 0.07", "O 117 (GaZn3) 3.21 0.47 -0.02", "O 86 (In2GaZn) 3.36 0.43 0.01", "O 158 (InGa2Zn) 3.52 0.53 -0.01", "Zn 62 (5 O) 3.52 -0.09 0.05", "In 0 (5 O) 3.66 0.38 0.07", "Ga 40 (4 O) 3.69 -0.13 -0.01", "Ga 39 (5 O) 3.69 0.17 0.04", "O 90 (In2GaZn) 3.81 0.04 0.09", "O 120 (In2Ga) 3.83 0.68 0.16", "O 84 (In2Ga2) 3.86 0.71 -0.08", "In 21 (5 O) 3.87 0.48 0.02", "Ga 31 (5 O) 3.89 -0.01 0.09", "O 95 (In2Zn) 3.97 -0.16 0.14"]}, "initial-state_shifts_in_r²SCAN_of_the_cell's_90_O_other_than_a_hydroxyl's": {"mean_change_from_the_perfect_film_of_the_12_within_4_Å_eV": 0.07, "greatest_eV": {"here": 0.84, "at_the_same_sites_in_the_perfect_film": 0.9}, "number_over_+0.8_eV": {"here": 1, "at_the_same_sites_in_the_perfect_film": 1}}, "rough_addition_to_the_shifts_beside_the_defect_if_it_were_alone,_with_no_background_or_free_carriers,_as_a_point_charge_in_the_film's_calculated_static_permittivity_eV": 0.2, "mean_seconds_for_one_hole_on_16_vCPUs,_with_the_last_two_starting_from_r²SCAN's_orbitals": {"the start in PBEsol": 234, "r²SCAN": 366, "LAK": 488, "HSE06": 2591}, "run_times": ["r²SCAN ground state, with core levels and field gradients, in VASP, 2 runs (161 to 162 atoms): 594 to 686 s each on 16 vCPUs (AMD EPYC, Intel Xeon).", "single points with a core hole in r²SCAN, then LAK, then HSE06, in VASP, 2 runs (162 atoms): 3,577 to 3,787 s each on 16 vCPUs (AMD EPYC).", "LAK ground state, with core levels and field gradients, in VASP (162 atoms): 702 s on 16 vCPUs (AMD EPYC).", "HSE06 ground state, with core levels and field gradients, in VASP (162 atoms): 3,802 s on 16 vCPUs (Intel Xeon)."]}